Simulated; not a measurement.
{"formula": "Sr2CuTeO6", "space_group": "I4/m", "property": "band gap", "method": {"name": "HSE06, without phonons or spin–orbit coupling, but for the values that name the coupling", "program": "dft", "known_error": "In our tests on nine magnetic oxides of copper, HSE06's gap was always wider than the measured one, by 1.4 eV on average."}, "notes": ["Whether the gap is direct is judged in the zone of the magnetic cell, which is twice as large as the crystal's primitive cell and folds its bands.", "Excitations within a partly filled d shell can absorb light far below this gap.", "That is with the moments along c, and is only an estimate, since a magnet's band edges may be other states in the two methods.", "The remaining notes are on the crystal's structure and ground state.", "r²SCAN can choose the wrong magnetic order, or give one to a crystal that really has none."], "structure": {"cell": {"a": 5.418, "c": 8.555}, "sites": [["Sr", "4d", 0, 0.5, 0.25], ["Cu", "2a", 0, 0, 0], ["Te", "2b", 0, 0, 0.5], ["O", "4e", 0, 0, 0.2759], ["O", "8h", 0.2013, 0.3035, 0]], "relaxed_in": "r²SCAN", "starting_structure": "a measured one from the Crystallography Open Database"}, "values": {"band_gap_eV": 3.53, "gap_type": "indirect", "least_direct_gap_eV": 3.67, "band_gap_with_spin_orbit_eV": 3.52, "sizes_of_the_largest_moments_within_atomic_spheres_μB": {"Cu": 0.77}}, "measured": ["Measured: ordered moment 0.69 μB (for Cu, at 1.5 K, by neutron diffraction)."], "ground_state": {"method": "r²SCAN", "program": "dft", "energy_above_hull_meV_per_atom": 0, "band_gap_eV": 1.14, "band_gap_with_spin_orbit_eV": 1.13, "magnetic_order": "antiferromagnetic"}, "notes_on_the_results": {"notes": ["The gap with spin–orbit coupling is HSE06's, less the 0.01 eV that the coupling takes from the gap in r²SCAN on this structure."]}, "run_times": {"this_property": ["HSE06 single point with band energies (20 atoms, 30 k-points, bands at 6 k-points, spin-polarised): 5.6 min on 16 vCPUs (AMD EPYC)."]}}